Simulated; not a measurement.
{"formula": "Rb(H2SeO3)(HSeO3)", "space_group": "P2_12_12_1", "property": "an insulator's quasiparticle gap, as photoemission measures it", "method": {"name": "G₀W₀, starting from the crystal as relaxed in r²SCAN", "program": "dft", "settings": {"start": "PBE"}, "as_run": ["G₀W₀ from PBE, by the DFT code, on the structure that r²SCAN relaxed in the DFT code, with the screening's full dependence on frequency and without spin–orbit coupling or phonons."], "by_quantity": ["band gap, least direct gap: G₀W₀ from PBE"], "in_general": "One step of many-body perturbation theory corrects a starting functional's band edges for screened exchange and correlation. Excitons, phonons and spin–orbit coupling, which usually lower absorption edges, are left out. Started from r²SCAN it averaged 0.1 eV above 24 simple solids' measured gaps, and started from HSE06 0.3, scattering by 0.2. From r²SCAN, shallow filled d levels left gaps too narrow, by 1.4 eV in CuCl and 0.5 in ZnO, probably partly because our basis is incomplete. The DFT code calculates the quasiparticle levels. Our own scripts extrapolate them in plane waves and k-points, interpolate the corrections onto the crystal's denser bands, and for heavy atoms may estimate spin–orbit coupling from its effect in r²SCAN.", "caveats": ["One step of GW depends on its start. From PBE it usually leaves gaps too narrow, most with shallow filled d levels, or where it more than doubles PBE's gap."]}, "notes": ["G₀W₀ from PBE, by the DFT code, on the structure that r²SCAN relaxed in the DFT code, with the screening's full dependence on frequency and without spin–orbit coupling or phonons."], "caution": "Some of these results are doubtful; see the notes after them.", "structure": {"cell": {"a": 5.941, "b": 6.268, "c": 17.84}, "sites": [["Rb", "4a", 0.016, 0.0224, 0.3341], ["H", "4a", 0.0269, 0.2485, 0.7174], ["H", "4a", 0.1502, 0.0416, 0.1375], ["H", "4a", 0.2275, 0.7041, 0.5158], ["Se", "4a", 0.0215, 0.9171, 0.9945], ["Se", "4a", 0.0378, 0.4476, 0.8557], ["O", "4a", 0.0276, 0.4461, 0.4129], ["O", "4a", 0.055, 0.72, 0.8311], ["O", "4a", 0.1742, 0.3234, 0.7879], ["O", "4a", 0.2053, 0.5654, 0.5444], ["O", "4a", 0.2389, 0.9025, 0.6773], ["O", "4a", 0.2437, 0.0721, 0.9769]], "relaxed_in": "r²SCAN", "starting_structure": "a measured one from the Crystallography Open Database"}, "values": {"band_gap_by_G₀W₀_from_PBE_in_eV": 6.86, "least_direct_gap_by_G₀W₀_from_PBE_in_eV": 6.97, "excess_of_the_least_direct_gap_over_the_band_gap_by_G₀W₀_from_PBE_in_eV": 0.11}, "notes_on_the_results": {"notes": ["Band gap by G₀W₀: 6.86 eV, indirect, from the zone-boundary point k = (0, 0.5, 0) to Γ. The least direct gap is 6.97 eV, at the zone-boundary point k = (0, 0.5, 0). Here k is in the reciprocal axes of the conventional cell.", "In PBE, G₀W₀'s two edge states lie 4.26 eV apart. With bare exact exchange in place of PBE's exchange and correlation they would lie 13.1 eV apart, so screening takes back 6.2 eV. The quasiparticles' weights Z are 0.78 at the top and 0.82 at the bottom.", "Convergence: 9 k-points, with the screening and the empty bands cut off at 100 eV, give an unconverged 6.58 eV. Extrapolating the mesh, from 4 and 9 points, changes that by −0.03 eV. Extrapolating the basis, by runs with harder PAW files and cutoffs of up to 260 eV on a coarser mesh, and by a remainder that is fitted to higher cutoffs in small cells, changes it by +0.31 eV. An edge lies between the mesh's points, where the correction is interpolated. The numerical error is about ±0.08 eV, mostly from the basis.", "Spin–orbit coupling changes r²SCAN's gap by under 0.02 eV."], "on_the_method": {"caveats": ["An edge lies between the mesh's points, where the correction is interpolated. The numerical error is about ±0.08 eV, mostly from the basis."], "uncertainty_of_the_calculation": {"band gap": "0.08 eV"}}}, "run_times": {"this_calculation": ["G₀W₀@PBE quasiparticle energies with their ground state, 3 runs (48 atoms): from 8.1 min (2 k-points, 1,783 bands, 105 eV screening cutoff) to 17 min (9 k-points, 1,669 bands, 100 eV screening cutoff) on 16 vCPUs, summing to 34 min.", "G₀W₀@PBE quasiparticle energies with their ground state (48 atoms, 2 k-points, 1,669 bands, 100 eV screening cutoff): 5.7 min on 4 vCPUs (AMD EPYC).", "G₀W₀@PBE quasiparticle energies with their ground state, 2 runs (48 atoms, 2 k-points): 14 min (3,357 bands, 165 eV screening cutoff) and 84 min (6,484 bands, 260 eV screening cutoff) on 60 vCPUs (AMD EPYC).", "r²SCAN single point with band energies, 2 runs (48 atoms, 18 k-points): 17 s (bands at 4 k-points) and 32 s (bands at 2 k-points) on 16 vCPUs (AMD EPYC).", "r²SCAN+SOC single point with band energies (48 atoms, 18 k-points, with a search for the band edges over many further k-points): 1.8 min on 16 vCPUs (AMD EPYC).", "Together these used 108 vCPU-hours."]}}